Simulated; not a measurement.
{"material": "amorphous SiO₂/largely crystalline HfO₂ with an oxide layer of 75% Sn and 25% Mg", "family": "dipole layers between amorphous silica and largely crystalline hafnia", "design": {"dopant": "Sn", "codopant": "Mg", "share": 25}, "added_cations_1e14_per_cm2": {"Mg": 1.81, "Sn": 5.44}, "method": "Learned potentials made this structure. NEP89 quenched the two films, and PET-MAD relaxed them, and then, with every mass set to 25 u, melted the middle of the stack at 5000 K, held it at 3200 K for 4.5 ps, cooled it to 1400 K in 9 ps and then to 100 K, and relaxed it. r²SCAN at 500 eV (PAW, Γ point, dipole correction) then relaxed it for up to 12 steps, towards 0.12 eV/Å. Atoms tagged 0 stayed where the potentials put them, and those tagged 2 moved as one body. The undoped stacks' and crystalline oxides' values were calculated beforehand in the DFT code, with the same PAW files. A threshold shift is the vacuum step of a blank, which is the same stack with a layer of HfO₂, less this stack's.", "check_against_measurements": "This method missed its check: for six elements, differences between mean shifts were 0.32 V off, where 0.25 was allowed and predicting no change gives 0.44. That supports a large change's direction, and not its size. The other quantities are unchecked. No measured shift was compared for Sn.", "limits": "There is no silicon channel, gate metal or fixed charge, and the layer was put at the interface by hand. The potentials have no explicit long-range electrostatics. PET-MAD's energies favour large dipoles more than r²SCAN's do, so it probably exaggerates differences between layers. The slab's free faces can set its gap. The melt's height is fixed by an assumed volume for each oxide, which the added thickness mostly repeats.", "note": "This is one small glass. Its step scatters from glass to glass by 0.6 to 1.2 V, depending on the layer, so only the mean of many is a prediction. A state's shares are as the DFT code divides it among the atoms, and another division would give other shares.", "zero_of_the_shifts": "The blank only adds HfO₂ to HfO₂, which should shift nothing, yet its vacuum step lies 0.26 ± 0.05 V from that of the stack with no layer, for an unknown cause. So the zero of these shifts is unsure by about that much, and those from the blank were mostly more negative than the measured ones. This layer's mean shift is negative from the blank and positive from the stack with no layer, so the calculation doesn't show which way it moves a threshold.", "threshold_shift_of_all_cells_V": {"mean": -0.098, "standard_error": 0.077, "cells": 116, "mean_from_the_stack_with_no_layer": 0.179}, "r2SCAN": {"vacuum_step_hafnia_less_silica_eV": -1.555, "slab_gap_eV": 1.315, "highest_filled_state_shares": {"O": 0.95, "Si": 0.01, "Hf": 0.0, "Sn": 0.02, "Mg": 0.02}, "lowest_empty_state_shares": {"O": 0.54, "Si": 0.02, "Hf": 0.04, "Sn": 0.4, "Mg": 0.0}, "threshold_shift_V": -0.033, "largest_force_left_eV_per_angstrom": 0.087, "dopants": {"Mg": {"effective_coordination_number": 4.64, "oxygen_bond_angstrom": 2.012, "share_of_its_oxygens_on_Si": 0.36, "share_of_its_oxygens_on_Hf": 0.55}, "Sn": {"effective_coordination_number": 4.5, "oxygen_bond_angstrom": 2.01, "share_of_its_oxygens_on_Si": 0.43, "share_of_its_oxygens_on_Hf": 0.43}}, "Si_O_Si_bridges": 42, "oxygens_on_one_Si": 12, "O_O_bonds": 0}, "structure_from_the_learned_potentials": {"cell_angstrom": [10.5, 10.5, 29.0], "elements": "O Si O O Si O O O O O O O Si Si O O Si Si O O Si O O O O O O Si Si O Si Si O Si Si Si O Si O O O Si Si O O O O O Si Si O O Si Si O O O O O O Si O O O O Si O O O O Si O O O O Hf O O Hf O O O O O O O Hf O O O O O O Hf O O O O Hf O O O Hf Hf O O Hf Hf O O O O O O O O Hf O Hf O Hf Hf O Hf O Hf O Hf O Hf Hf O Hf O O Hf O Hf Hf O O Hf O Hf O O O O Sn O O O O Sn O Mg O O Sn O Sn Mg Sn O Sn O", "tags": "1110101000100111000001001001111110110001010111110001001000010100101100101222221122111122212121221122121111222111111212221222212121112121222112111111111111111111111111", "positions_angstrom": [[4.495, 4.002, 10.233], [0.69, 7.3, 13.593], [10.223, 1.872, 11.018], [10.174, 3.996, 5.299], [6.016, 1.704, 11.887], [6.128, 1.006, 5.777], [5.714, 1.612, 10.292], [4.032, 7.667, 8.4], [0.287, 7.834, 7.615], [8.171, 8.088, 7.964], [5.532, 0.3, 12.51], [9.475, 1.37, 5.69], [5.433, 10.312, 6.671], [3.045, 4.119, 9.552], [9.92, 8.57, 9.971], [8.512, 7.556, 11.93], [9.619, 8.668, 8.365], [2.504, 10.096, 6.933], [2.319, 4.42, 5.677], [2.261, 8.677, 6.131], [0.765, 8.012, 6.07], [6.828, 7.006, 9.997], [1.303, 0.606, 6.56], [10.314, 9.224, 5.46], [10.237, 6.15, 14.245], [5.412, 8.695, 6.354], [7.575, 3.194, 5.601], [2.52, 6.532, 11.252], [4.89, 9.389, 12.039], [1.007, 9.48, 18.07], [7.007, 7.115, 11.607], [8.781, 1.183, 11.042], [10.193, 4.189, 9.919], [4.936, 7.294, 7.096], [6.514, 3.102, 16.185], [0.644, 3.224, 10.858], [6.409, 2.52, 7.903], [6.594, 1.3, 8.964], [6.242, 6.45, 7.543], [1.988, 2.928, 9.923], [8.523, 5.543, 8.523], [9.545, 8.734, 11.559], [10.264, 0.127, 6.344], [8.097, 1.138, 9.565], [2.29, 5.448, 10.092], [3.687, 9.119, 13.105], [6.748, 5.652, 12.249], [6.023, 8.255, 12.186], [9.132, 2.937, 6.007], [0.816, 5.0, 5.931], [6.099, 10.469, 8.154], [2.382, 7.948, 10.469], [6.217, 2.586, 6.278], [9.75, 4.507, 8.397], [3.95, 6.285, 11.996], [9.269, 3.171, 7.611], [0.504, 5.069, 7.529], [4.152, 6.164, 6.22], [0.719, 6.55, 5.367], [4.393, 9.454, 10.487], [3.755, 4.588, 6.45], [6.642, 1.959, 15.122], [2.544, 9.824, 8.525], [3.454, 4.271, 8.014], [1.461, 6.485, 12.443], [7.463, 6.754, 8.536], [5.296, 2.921, 12.676], [7.657, 1.842, 12.08], [3.888, 0.28, 6.53], [4.923, 3.544, 5.952], [3.349, 8.736, 9.445], [9.679, 10.195, 7.807], [3.88, 0.771, 19.962], [2.704, 2.429, 21.681], [10.478, 2.42, 21.876], [4.108, 7.67, 22.171], [2.736, 0.672, 23.632], [7.988, 0.672, 23.632], [5.02, 0.609, 18.208], [1.342, 7.672, 19.87], [10.472, 5.917, 21.88], [7.982, 4.171, 23.647], [1.786, 7.831, 14.796], [1.266, 4.256, 19.563], [0.128, 8.598, 12.775], [1.324, 0.7, 19.912], [9.355, 4.167, 22.171], [2.732, 4.169, 23.642], [0.297, 0.665, 23.691], [7.348, 7.191, 15.599], [2.696, 5.914, 21.684], [3.674, 5.89, 17.863], [7.945, 5.915, 21.686], [2.47, 5.929, 19.566], [7.955, 2.431, 21.686], [10.479, 9.415, 21.872], [1.029, 2.32, 17.986], [3.858, 9.437, 18.197], [1.446, 2.42, 23.264], [7.985, 7.668, 23.637], [1.217, 6.294, 17.779], [5.544, 7.675, 23.701], [10.237, 3.989, 18.213], [2.425, 9.425, 19.603], [6.508, 0.646, 19.616], [6.201, 5.981, 18.08], [4.108, 4.171, 22.171], [6.697, 2.423, 23.268], [5.225, 9.42, 21.879], [3.886, 7.565, 19.946], [9.039, 2.32, 18.097], [3.764, 4.161, 19.97], [6.549, 4.118, 19.756], [9.068, 5.867, 18.112], [8.971, 9.532, 18.057], [0.294, 7.668, 23.696], [2.456, 2.475, 19.543], [5.548, 0.671, 23.694], [9.36, 7.666, 22.168], [5.541, 4.171, 23.7], [7.64, 9.425, 19.599], [4.114, 0.673, 22.167], [2.733, 7.668, 23.639], [6.692, 5.92, 23.271], [5.229, 2.424, 21.878], [7.628, 2.466, 19.553], [5.221, 5.923, 21.885], [10.337, 7.755, 18.385], [2.702, 9.418, 21.683], [7.594, 5.868, 19.552], [2.473, 6.316, 16.23], [9.081, 0.639, 20.066], [1.445, 9.415, 23.263], [8.737, 10.398, 15.183], [7.954, 9.418, 21.684], [10.371, 0.689, 18.49], [0.291, 4.167, 23.697], [9.365, 0.667, 22.166], [6.695, 9.42, 23.265], [6.382, 9.334, 17.622], [7.574, 4.304, 16.225], [1.441, 5.915, 23.268], [9.068, 7.725, 20.003], [5.099, 7.626, 18.214], [6.326, 2.395, 17.736], [2.402, 4.708, 15.135], [4.949, 3.761, 16.091], [10.363, 4.491, 16.247], [5.09, 4.706, 11.919], [1.825, 2.13, 14.847], [3.67, 2.242, 17.868], [6.53, 7.767, 19.752], [4.034, 7.728, 16.137], [0.678, 3.761, 14.292], [8.914, 10.207, 11.681], [5.07, 4.305, 18.351], [9.776, 7.705, 16.419], [9.061, 4.115, 19.996], [3.434, 9.239, 15.023], [1.144, 3.766, 12.285], [8.097, 8.94, 16.177], [8.316, 1.542, 14.309], [3.421, 2.496, 15.828], [9.482, 2.972, 14.039], [8.856, 5.862, 15.893], [3.978, 0.438, 15.894]]}, "structure_after_r2SCAN": {"cell_angstrom": [10.5, 10.5, 29.0], "elements": "O Si O O Si O O O O O O O Si Si O O Si Si O O Si O O O O O O Si Si O Si Si O Si Si Si O Si O O O Si Si O O O O O Si Si O O Si Si O O O O O O Si O O O O Si O O O O Si O O O O Hf O O Hf O O O O O O O Hf O O O O O O Hf O O O O Hf O O O Hf Hf O O Hf Hf O O O O O O O O Hf O Hf O Hf Hf O Hf O Hf O Hf O Hf Hf O Hf O O Hf O Hf Hf O O Hf O Hf O O O O Sn O O O O Sn O Mg O O Sn O Sn Mg Sn O Sn O", "tags": "1110101000100111000001001001111110110001010111110001001000010100101100101222221122111122212121221122121111222111111212221222212121112121222112111111111111111111111111", "positions_angstrom": [[4.51, 4.015, 10.228], [0.538, 7.235, 13.418], [10.234, 1.817, 10.889], [10.174, 3.996, 5.299], [5.951, 1.674, 11.843], [6.128, 1.006, 5.777], [5.661, 1.596, 10.251], [4.032, 7.667, 8.4], [0.287, 7.834, 7.615], [8.171, 8.088, 7.964], [5.524, 0.252, 12.463], [9.475, 1.37, 5.69], [5.433, 10.312, 6.671], [3.06, 4.096, 9.534], [9.892, 8.588, 9.966], [8.435, 7.61, 11.923], [9.619, 8.668, 8.365], [2.504, 10.096, 6.933], [2.319, 4.42, 5.677], [2.261, 8.677, 6.131], [0.765, 8.012, 6.07], [6.806, 6.996, 9.988], [1.303, 0.606, 6.56], [10.314, 9.224, 5.46], [10.026, 6.075, 13.891], [5.412, 8.695, 6.354], [7.575, 3.194, 5.601], [2.498, 6.504, 11.212], [4.842, 9.369, 11.974], [0.85, 9.296, 17.562], [6.956, 7.101, 11.597], [8.762, 1.208, 10.989], [10.202, 4.181, 9.907], [4.936, 7.294, 7.096], [6.414, 2.921, 15.733], [0.662, 3.157, 10.75], [6.409, 2.52, 7.903], [6.594, 1.3, 8.964], [6.242, 6.45, 7.543], [2.006, 2.887, 9.828], [8.523, 5.543, 8.523], [9.476, 8.773, 11.528], [10.264, 0.127, 6.344], [8.097, 1.138, 9.517], [2.301, 5.425, 10.051], [3.566, 9.116, 12.946], [6.724, 5.62, 12.221], [5.928, 8.198, 12.173], [9.132, 2.937, 6.007], [0.816, 5.0, 5.931], [6.099, 10.469, 8.154], [2.416, 7.932, 10.458], [6.217, 2.586, 6.278], [9.75, 4.507, 8.397], [3.853, 6.211, 12.087], [9.269, 3.171, 7.611], [0.504, 5.069, 7.529], [4.152, 6.164, 6.22], [0.719, 6.55, 5.367], [4.419, 9.463, 10.414], [3.755, 4.588, 6.45], [6.585, 1.679, 14.796], [2.544, 9.824, 8.525], [3.454, 4.271, 8.014], [1.34, 6.437, 12.289], [7.463, 6.754, 8.536], [5.189, 2.865, 12.645], [7.587, 1.859, 11.967], [3.888, 0.28, 6.53], [4.923, 3.544, 5.952], [3.352, 8.735, 9.424], [9.679, 10.195, 7.807], [3.681, 0.584, 19.441], [2.504, 2.247, 21.18], [10.278, 2.239, 21.375], [3.908, 7.488, 21.67], [2.536, 0.49, 23.131], [7.787, 0.491, 23.132], [4.82, 0.455, 17.7], [1.156, 7.495, 19.402], [10.272, 5.735, 21.38], [7.782, 3.99, 23.146], [1.66, 7.685, 14.621], [1.09, 4.093, 19.041], [0.091, 8.614, 12.689], [1.136, 0.512, 19.409], [9.154, 3.986, 21.671], [2.532, 3.987, 23.141], [0.097, 0.484, 23.19], [7.177, 7.009, 15.099], [2.495, 5.733, 21.183], [3.563, 5.632, 17.429], [7.745, 5.733, 21.185], [2.298, 5.754, 19.086], [7.754, 2.249, 21.185], [10.278, 9.234, 21.372], [0.85, 2.13, 17.499], [3.672, 9.254, 17.659], [1.245, 2.238, 22.763], [7.784, 7.486, 23.136], [1.129, 6.183, 17.269], [5.343, 7.493, 23.2], [10.048, 3.773, 17.733], [2.248, 9.243, 19.097], [6.326, 0.461, 19.09], [6.074, 5.782, 17.59], [3.908, 3.99, 21.67], [6.496, 2.241, 22.768], [5.024, 9.238, 21.379], [3.7, 7.398, 19.44], [8.846, 2.122, 17.597], [3.578, 3.978, 19.51], [6.387, 3.95, 19.326], [8.932, 5.667, 17.619], [8.806, 9.337, 17.608], [0.093, 7.487, 23.195], [2.267, 2.303, 19.047], [5.348, 0.49, 23.193], [9.16, 7.484, 21.668], [5.34, 3.99, 23.199], [7.458, 9.251, 19.114], [3.913, 0.491, 21.667], [2.532, 7.486, 23.138], [6.492, 5.739, 22.771], [5.029, 2.242, 21.378], [7.442, 2.279, 19.068], [5.021, 5.741, 21.384], [10.18, 7.578, 17.907], [2.502, 9.237, 21.182], [7.444, 5.687, 19.067], [2.435, 6.051, 15.809], [8.894, 0.465, 19.571], [1.244, 9.234, 22.763], [8.716, 10.16, 14.828], [7.754, 9.237, 21.183], [10.192, 0.494, 17.987], [0.09, 3.985, 23.197], [9.164, 0.486, 21.665], [6.494, 9.238, 22.765], [6.226, 9.117, 17.126], [7.488, 4.11, 15.723], [1.24, 5.734, 22.767], [8.885, 7.521, 19.508], [4.969, 7.421, 17.746], [6.142, 2.303, 17.304], [2.353, 4.308, 14.887], [4.89, 3.597, 15.527], [10.25, 4.3, 15.783], [5.05, 4.683, 11.943], [1.741, 1.745, 14.509], [3.525, 2.162, 17.399], [6.356, 7.583, 19.28], [3.993, 7.475, 15.722], [0.59, 3.379, 14.057], [8.853, 10.247, 11.674], [4.93, 4.09, 17.922], [9.575, 7.537, 15.978], [8.887, 3.926, 19.5], [3.284, 9.098, 14.856], [1.199, 3.671, 12.171], [7.905, 8.736, 15.735], [8.236, 1.269, 13.982], [3.344, 2.371, 15.351], [9.417, 2.653, 13.629], [8.699, 5.701, 15.418], [3.99, 0.317, 15.561]]}, "run_times": ["melt and quench of 2 cells with the learned potential PET-MAD, 64 runs (166 atoms): 2,126 to 6,181 s each on 4 vCPUs (AMD EPYC, Intel Xeon).", "r²SCAN relaxation, 127 runs (166 atoms): 137 to 1,280 s each on 16 vCPUs (AMD EPYC, Intel Xeon).", "HSE06 single point, 4 runs (166 atoms): 487 to 764 s each on 16 vCPUs (AMD EPYC, Intel Xeon)."]}